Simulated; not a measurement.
{"formula": "YVB4", "space_group": "P6/mmm", "property": "optical response and colour of a metal", "method": {"name": "r²SCAN", "program": "dft", "known_error": "In our tests on 21 metals, its reflectance near 633 nm missed the measured one by 4 percentage points in the median, but by 19 to 28 in copper, TiN and AuAl₂, and in an earlier test by 38 in VN."}, "notes": ["The spectrum is that of independent particles, without local fields or spin–orbit coupling. The free electrons' damping isn't calculated, but taken as 0.1 eV. The transitions between bands are smeared by 0.1 eV, and their lifetimes, which would smooth peaks and dips, are left out.", "A reflectance is a flat surface's at normal incidence, and the colour is that of its mirror reflection in daylight. They and ε are means over polarisations. The film is free-standing and has that mean ε, and the sunlight is AM1.5G. The sphere is far smaller than the wavelength, and a value for a range is a mean over photon energy.", "The lowest plasmon is taken as the first energy at which ε₁ rises through zero with an ε₂ under 2, or under 5 if that zero is sharp. The strongest peak of energy loss can lie far higher. Over 8 eV ε₁ often grazes zero, so the plasmon can be many eV wide, and another zero could have counted. Its energy hasn't been tested against measurement."], "caution": "The crystal's structure or ground state is in some doubt; see the notes after the results.", "structure": {"cell": {"a": 3.086, "c": 7.023}, "sites": [["Y", "1a", 0, 0, 0], ["V", "1b", 0, 0, 0.5], ["B", "4h", "1/3", "2/3", 0.2859]], "relaxed_in": "r²SCAN", "starting_structure": "a calculated one from the Open Quantum Materials Database"}, "values": {"unscreened_plasma_energy_of_free_electrons_eV": 4.0, "least_unscreened_plasma_energy_over_polarisations_eV": 2.8, "polarisation_of_plasmon_and_onset": "across c", "lowest_plasmon_eV": 20.36, "interband_onset_eV": null, "reflectance_percent": {"450 nm": 50, "550 nm": 53, "633 nm": 56, "650 nm": 56}, "permittivity_at_633_nm": {"ε1": 0.32, "ε2": 24}, "interband_ε2": {"0.5 eV": 34, "0.75 eV": 37, "1 eV": 35, "1.25 eV": 30, "1.5 eV": 27, "2 eV": 23, "3 eV": 14, "5 eV": 8.1}, "colour_CIELAB": {"L*": 78, "a*": 1, "b*": 4, "C*": 4}, "sunlight_absorbed_by_an_opaque_piece_percent": 44, "daylight_through_a_10_nm_film_percent": 23, "width_of_hyperbolic_range_eV": 0.0, "absorption_of_a_small_sphere_in_water_um2_per_um3": {"400 to 700 nm": 15, "700 to 1350 nm": 4.7}, "mean_interband_ε2_from_800_to_2500_nm": 33}, "ground_state": {"method": "r²SCAN", "program": "dft", "energy_above_hull_meV_per_atom": 58, "magnetic_order": "none"}, "notes_on_the_results": {"notes": ["The free electrons' plasma energy is 4.00 eV (4.5 across c and 2.8 along c). The plasmon is given for light polarised across c, where the crystal conducts best. That polarisation's ε₁ first rises through zero at 0.98 eV, but with an ε₂ of 37 that is too damped to count as a plasmon. The lowest zero that is sharp, or has little loss, is the plasmon at 20.36 eV.", "Up to 8 eV, the mean ε₂ of the transitions between bands has a local peak of 9.3 at 6.5 eV. For light polarised across c, the ε₂ of the transitions between bands is already over 1 at 0.3 eV, the lowest energy that is looked at, so no onset is given. A clear window, in which it stays under 1 just above the plasmon, is looked for only where the plasmon lies under 5 eV.", "At 633 nm, by axis, ε is −0.87 + 25i across c and 2.7 + 23i along c. Depending on the polarisation, it reflects 58% across c and 54% along c, a contrast of 4 points.", "The absorption of a small sphere of it in water has no strong, clear peak between 0.5 and 5 eV, but rises to 58 μm² per μm³ by 5 eV. The sphere's plasmon needs ε₁ near −3.5 and a small ε₂.", "From 3.62 eV to 4.99 eV, ε₁ is negative for one polarisation and positive for another, and that is the widest of several such stretches. But to count as hyperbolic it has to be larger in size than ε₂ in both, and no such range is 0.05 eV wide. Within that stretch it comes nearest at 4.76 eV, where ε is −2.2 + 8.0i across c and 4.2 + 9.0i along c.", "The remaining notes are on the crystal's structure and ground state.", "The crystal lies 58 meV per atom above another structure of this formula, one from the Materials Project in space group Pbam."]}, "run_times": {"this_property": ["r²SCAN single point with independent-particle optics (6 atoms, 1,176 k-points, 50 bands, k·p interpolation between the k-points): 23 s on 4 vCPUs (AMD EPYC)."]}}